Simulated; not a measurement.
{"formula": "Cs3U2NpSe6", "space_group": "C2/m", "property": "electric field gradients and quadrupole couplings", "method": {"name": "r²SCAN+rVV10", "program": "dft", "known_error": "In our tests on 74 crystals, none a known magnet or with a U, 83 quadrupole couplings lay typically 10% from the measured ones, but small ones can be far off, and in four salts with nearly degenerate d orbitals Fe's Mössbauer splittings were mostly 1.6 to 3 times too large."}, "notes": ["The gradients are for atoms at rest. Vzz is the tensor's principal value of largest size. A coupling is the size of eQVzz/h, for the isotope's tabulated quadrupole moment Q (Stone, IAEA, INDC(NDS)-0833, 2021). A site's number counts its element's sites in the structure's order.", "Spin–orbit coupling is left out, which can move the gradients at and beside U and Np. In our tests it moved some heavy elements' by next to nothing, and Bi's in Bi₂Se₃ by over half.", "The gradients are those of the magnetic state, whose order, uneven filling of the orbitals or slight distortion can give a site a gradient or an asymmetry that the structure's symmetry forbids. Where it makes a site's atoms differ, the largest is given. An NQR line leaves out the hyperfine field of that order, which would split it.", "The remaining notes are on the crystal's structure and ground state.", "A partly filled 5f shell has several states in r²SCAN, and a calculation can end in one that is up to 0.1 eV per atom above the lowest, with another gap and another ranking of the magnetic orders.", "The ground state's moments on uranium and neptunium are the spins alone, without the orbital moments that spin–orbit coupling brings. The real moments on uranium and neptunium, and their order, may be quite different, or they may vanish.", "r²SCAN puts the filled 5f levels of uranium and neptunium too high and the empty ones too low, which can close a gap, and then makes its magnetic order unreliable.", "r²SCAN+rVV10 can give a metal moments that are too large, or that the real one lacks, and can choose the wrong order."], "caution": "Some of these results are doubtful; see the notes after them.", "structure": {"cell": {"a": 7.508, "b": 13.015, "c": 8.695, "beta": 106.7}, "sites": [["Cs", "2a", 0, 0, 0], ["Cs", "4g", 0, 0.3338, 0], ["U", "4h", 0, 0.1668, 0.5], ["Np", "2d", 0, 0.5, 0.5], ["Se", "4i", 0.2298, 0, 0.6907], ["Se", "8j", 0.2308, 0.3334, 0.6906]], "relaxed_in": "r²SCAN+rVV10", "starting_structure": "a calculated one from the Alexandria database"}, "values": {"sites": {"Cs1": {"Vzz_1e21_V_per_m2": -13.1, "asymmetry": 0.03, "Vzz_axis": "at 44° to its shortest bond (to Se)", "isotope": "133Cs", "quadrupole_coupling_size_MHz": 1.09, "highest_NQR_line_MHz": 0.233}, "Cs2": {"Vzz_1e21_V_per_m2": -13.1, "asymmetry": 0.02, "Vzz_axis": "at 44° to its shortest bond (to Se)", "isotope": "133Cs", "quadrupole_coupling_size_MHz": 1.08, "highest_NQR_line_MHz": 0.232}, "U": {"Vzz_1e21_V_per_m2": null}, "Np": {"Vzz_1e21_V_per_m2": null}, "Se1": {"Vzz_1e21_V_per_m2": 1.01, "asymmetry": 0.38}, "Se2": {"Vzz_1e21_V_per_m2": 1.04, "asymmetry": 0.54}}}, "ground_state": {"method": "r²SCAN+rVV10", "program": "dft", "energy_above_hull_meV_per_atom": 0, "magnetic_order": "ferromagnetic", "kind_of_order_is_decided_in_this_method": false}, "notes_on_the_results": {"notes": ["In 10²¹ V/m², Vzz comes out as +7.1 (asymmetry 0.19) at U and +12.2 (asymmetry 0.05) at Np. That isn't given as a value, since the f shell may be partly filled, and this calculation can't be relied on for which of its orbitals are filled.", "At Se1 and Se2, a coarser mesh of k-points may change the gradient by up to a quarter, or by 0.04 × 10²¹ V/m² where it is small.", "The remaining notes are on the crystal's structure and ground state.", "The magnetic order is undecided, since the states that were compared may fill their orbitals differently.", "The ground state's bands, in r²SCAN+rVV10, touch or overlap only slightly, and that functional can close a real gap.", "Spin–orbit coupling takes the ground state's density of states at the Fermi level from 0.09 to 0.00 per eV per atom."]}, "run_times": {"this_property": ["r²SCAN+rVV10 single point with electric field gradients (12 atoms, 480 k-points, spin-polarised): 27 min on 32 vCPUs (Intel Xeon).", "r²SCAN+rVV10 single point with electric field gradients (12 atoms, 245 k-points, spin-polarised): 24 min on 16 vCPUs (Intel Xeon).", "Together these used 21 vCPU-hours."]}}